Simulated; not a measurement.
{"formula": "BiCuSe3", "space_group": "C2/m", "property": "relaxed structure and formation energy", "method": {"name": "r²SCAN+rVV10", "program": "dft"}, "notes": ["A learned potential took the relaxation's first steps, and DFT finished it. No distortion of lower symmetry was looked for, except any that an order of spins or orbitals brings, so the crystal may be unstable against one.", "The values with spin–orbit coupling rest on a further run, with no atom moved. All the others leave it out. In our tests on four compounds of Pb, formation energies lay 0.12 eV per atom below measured enthalpies on average without the coupling, and 0.03 below with it.", "The hull is built from a list of measured and predicted phases of these elements, in the same method. Most of those were relaxed by a learned potential and then loosely by DFT, which in a few left the potential's cell as it was.", "In our tests the cohesive energies of 22 transition metals missed by 0.4 eV per atom on average, and a compound carries its elements' errors in proportion.", "Without spin–orbit coupling, which lowers free atoms of Tl, Pb, Bi and Po, the cohesive energy is too high.", "The states at the Fermi level are averaged over about 0.1 eV.", "A label such as Se1 counts that element's sites, in the structure's order.", "The formation energy is relative to rhombohedral Bi, fcc Cu and trigonal Se.", "Our list of phases has no other structure of this formula, so none was compared."], "structure": {"cell": {"a": 15.042, "b": 4.71, "c": 7.831, "beta": 106.26}, "sites": [["Bi", "4i", 0.1417, 0, 0.3237], ["Cu", "4i", 0.3419, 0, 0.1136], ["Se", "4i", 0.1776, 0, 0.9791], ["Se", "4i", 0.3373, 0, 0.4369], ["Se", "4i", 0.4958, 0, 0.847]], "relaxed_in": "r²SCAN+rVV10", "before_relaxation": {"source": "a calculated one from the Alexandria database", "space_group": "C2/m", "cell": {"a": 15.352, "b": 4.715, "c": 8.049, "beta": 107.29}, "sites": [["Bi", "4i", 0.1424, 0, 0.3249], ["Cu", "4i", 0.3435, 0, 0.1176], ["Se", "4i", 0.1785, 0, 0.9903], ["Se", "4i", 0.3372, 0, 0.4352], ["Se", "4i", 0.4951, 0, 0.8482]]}}, "values": {"formation_energy_eV_per_atom": -0.164, "energy_above_hull_meV_per_atom": 137, "cohesive_energy_eV_per_atom": 3.12, "band_gap_eV": 0.0, "states_at_fermi_level_per_eV_per_atom": 0.31, "unenhanced_sommerfeld_coefficient_mJ_per_K2_per_mol_of_atoms": 0.73, "density_g_per_cm3": 6.35, "volume_Å3_per_atom": 26.63, "magnetic_order": "none", "formation_energy_with_spin_orbit_eV_per_atom": -0.122, "band_gap_with_spin_orbit_eV": 0.0, "states_at_fermi_level_with_spin_orbit_per_eV_per_atom": 0.33, "dimensions_of_bonding": 3, "is_polar": false, "nearest_neighbours_Å": {"Se–Se": 2.36, "Cu–Se": 2.37, "Bi–Se": 2.83}, "neighbours": {"Bi": "6 Se at 2.83 to 3.17 Å [distorted BiSe₆ trigonal prism]", "Cu": "5 Se at 2.37 to 2.55 Å [CuSe₅ square pyramid]", "Se1": "3 Cu (1 at 2.40 and 2 at 2.46 Å) and 1 Bi at 2.90 Å", "Se2": "1 Cu at 2.55 Å and 3 Bi (1 at 2.83 and 2 at 2.97 Å)", "Se3": "1 Se at 2.36 Å, 1 Cu at 2.37 Å (Se–Se–Cu 96°) and 2 Bi at 3.17 Å"}, "shortest_distances_of_other_pairs_Å": {"Cu–Cu": 3.69, "Bi–Cu": 3.81}, "lowest_mixture_of_other_formulas": [{"formula": "Bi2Se3", "space_group": "R-3m", "share_of_atoms": 0.5, "formation_energy_eV_per_atom": -0.439, "structure_is_from": "the Materials Project"}, {"formula": "CuSe2", "space_group": "Pnnm", "share_of_atoms": 0.3, "formation_energy_eV_per_atom": -0.147, "structure_is_from": "the Materials Project"}, {"formula": "CuSe", "space_group": "P-3m1", "share_of_atoms": 0.2, "formation_energy_eV_per_atom": -0.189, "structure_is_from": "our own calculations"}], "energy_above_that_mixture_meV_per_atom": 137}, "notes_on_the_results": {"notes": ["Through its 6 Se, Bi shares edges with 4 Bi and 1 Cu, and corners with 6 Cu. Through its 5 Se, Cu shares edges with 1 Bi and 2 Cu, and corners with 6 Bi and 2 Cu (Cu–Se–Cu 147°).", "No lower state came from starting with parallel or opposed spins."], "on_the_method": {"known_error": "On compounds with a large volume per atom in our tests, it missed measured formation enthalpies by 0.06 eV per atom and volumes by 1.7% on average. Its competing phases and elements may have used any of our builds. Put on one zero, their energies agreed within 0.13 meV per atom in nine of ten, but about one magnetic run in fifty ended in another state."}}, "run_times": {"relaxation_and_ground_state": ["The learned potential PET-MAD, first guess at the structure, which DFT may not use (10 atoms): 10 s on 4 vCPUs (AMD EPYC).", "r²SCAN+rVV10 single point, 3 runs (10 atoms): from 16 s (135 k-points, light settings) to 19 s (128 k-points, light settings) on 4 vCPUs (AMD EPYC), summing to 53 s.", "r²SCAN+rVV10 single point, 9 runs: from 10 s (10 atoms, 135 k-points, spin-polarised, light settings) to 26 s (20 atoms, 64 k-points, spin-polarised, light settings) on 16 vCPUs (AMD EPYC), summing to 2.2 min.", "r²SCAN+rVV10 relaxation (10 atoms, 144 k-points, 8 steps): 20 s on 16 vCPUs (AMD EPYC).", "r²SCAN+rVV10 single point with band energies (10 atoms, 200 k-points, bands at 282 k-points): 18 s on 16 vCPUs (AMD EPYC).", "r²SCAN+rVV10 single point with density of states (10 atoms, 72 k-points, 576-point k-mesh for the density of states): 12 s on 16 vCPUs (AMD EPYC).", "r²SCAN+rVV10+SOC single point with density of states (10 atoms, 72 k-points, 576-point k-mesh for the density of states): 41 s on 16 vCPUs (AMD EPYC).", "Together these used 64 vCPU-minutes."]}}